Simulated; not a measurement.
{"material": "amorphous Al₇₄Sr₁₅Zr₁₁ oxide", "nominal_atomic_percent": {"Al": 29.84, "O": 59.68, "Sr": 6.05, "Zr": 4.44}, "how_its_cells_were_made": "The learned potential PET-MAD-S 1.6 cooled 6 melts of about 100 atoms (starting temperature 3200 to 3700 K) at 71 to 80 K/ps, with its pressure corrected to DFT's, to 45% of their starting temperature, and then to 300 K in a few ps. VASP, in r²SCAN+rVV10 without spin, then relaxed each glass's atoms and volume at 0 K. Springs kept the hot anions from pairing. So fast a quench leaves more disorder than a real glass has, and the composition may really crystallise or unmix.", "cells": 6, "density": {"method": "The volume that VASP's r²SCAN+rVV10 gave after the learned potential's quench.", "known_error": "It was 4% from the measured density (root mean square) in 45 oxide glasses and dense films.", "g_per_cm3": 3.58}, "thermal_conductivity": {"method": "Calculated by the harmonic theory of Allen and Feldman, in r²SCAN+rVV10 without spin, by our plane-wave PAW DFT code. That relaxed each cell's atoms again at its volume, to 0.003 eV/Å, and found its force constants by perturbation theory, at 500 eV and Γ. They were interpolated to 4×4×4 wavevectors, with the long-ranged forces of the Born charges. A mode's diffusivity sums its couplings to the others by the heat flux, and we gave that sum's delta function a Gaussian's standard deviation of 1.3 to 1.4 meV, which is four spacings of the lower half of the modes. The modes have Bose–Einstein statistics, and the structure is frozen at every temperature. Anharmonicity, the long free paths of sound waves, any electrons' heat and a film's interfaces are left out.", "known_error": "It usually reads low, and it failed its check on films. For about 55 bulk oxide glasses at room temperature, it gave a median 0.8 of the measured value, and 0.65 to 1.1 for eight in ten. About a quarter of those were measured as diffusivities, which we multiplied by our own heat capacities. For 19 oxide and nitride films the median was 0.8 too, but that range was 0.5 to 1.6, and it predicted the changes between one laboratory's films no better than assuming none. In–Zn and In–Ga–Zn oxides read 0.45 to 0.75, and no oxide of Hf or Zr could be checked. Other temperatures are nearly unchecked, and the cold values can be much lower still, as Si₃N₄'s was at 100 K.", "numerical_tests": "In tests on three to fourteen oxide cells each, other k-points, a higher cutoff or HSE06 moved the value at 300 K by under 2%. Twice the atoms moved Al₂O₃'s by 2%, and SiO₂'s by −1 ± 8%. VASP's force constants, with our own sum, agreed within 3% in two cells.", "at_300_k_w_per_m_k": 1.03, "its_standard_error_over_the_cells": 0.02, "by_cell_at_300_k_w_per_m_k": {"1": 1.05, "2": 1.1, "3": 1.05, "4": 0.943, "5": 1.03, "6": 1.01}, "thermal_diffusivity_at_300_k_mm2_per_s": 0.455, "by_temperature_w_per_m_k": {"100 K": 0.451, "150 K": 0.667, "200 K": 0.827, "250 K": 0.944, "300 K": 1.03, "400 K": 1.14, "500 K": 1.21, "600 K": 1.24}}, "minimum_thermal_conductivity": {"method": "Cahill and Pohl's formula, for comparison, with the speeds of sound from Voigt's averages of VASP's r²SCAN+rVV10 elastic constants. For those a learned potential proposed how the ions follow a strain.", "known_error": "For about 75 oxides and nitrides, the value at 300 K was a median 1.0 times the measured one, and 0.7 to 1.6 for eight in ten. Such cells' Young's moduli average about a fifth under the measured ones, so the speeds are probably a tenth low.", "longitudinal_and_transverse_speeds_km_per_s": [6.55, 3.52], "at_300_k_w_per_m_k": 1.2, "at_high_temperature_w_per_m_k": 1.4}, "thermodynamics": {"method": "Our harmonic sums over the same r²SCAN+rVV10 modes of our DFT code, at constant volume.", "known_error": "They weren't checked against measurements. They leave out anharmonicity, expansion, the glass transition and the configurational entropy.", "heat_capacity_j_per_g_k": {"100 K": 0.222, "150 K": 0.356, "200 K": 0.469, "250 K": 0.56, "300 K": 0.632, "400 K": 0.729, "500 K": 0.788, "600 K": 0.825}, "vibrational_entropy_at_300_k_j_per_k_and_mole_of_atoms": 16.0, "zero_point_energy_mev_per_atom": 83.0}, "vibrations": {"method": "Our sums over the same harmonic r²SCAN+rVV10 modes and Allen–Feldman diffusivities of our DFT code, with the cells pooled. A participation ratio is 1 where all atoms share a mode's energy equally.", "known_error": "They weren't checked against measurements. In four cells of various glasses, VASP's wavenumbers agreed within about 5 cm⁻¹ (root mean square). So small a cell describes the lowest band poorly, and overstates a localised mode's participation ratio.", "columns": ["per cent of the modes", "their mean diffusivity in mm²/s", "per cent of the conductivity at 300 K", "their mean participation ratio at Γ", "per cent of the infrared intensity at Γ, by the Born charges of every cell"], "by_wavenumber_per_cm": {"0 to 100": [5.4, 0.733, 12.7, 0.16, 0.9], "100 to 200": [14.3, 0.554, 24.5, 0.35, 3.7], "200 to 300": [14.9, 0.512, 21.9, 0.47, 6.6], "300 to 400": [14.1, 0.456, 16.6, 0.47, 9.6], "400 to 500": [11.7, 0.391, 10.2, 0.42, 12.2], "500 to 600": [9.6, 0.305, 5.5, 0.36, 12.3], "600 to 700": [9.5, 0.258, 3.7, 0.3, 17.8], "700 to 800": [9.1, 0.235, 2.6, 0.25, 21.0], "800 to 900": [7.5, 0.234, 1.7, 0.2, 11.3], "900 to 1000": [3.7, 0.198, 0.5, 0.1, 4.6], "1000 to 1100": [0.1, 0.054, 0.0, 0.02, 0.1]}}, "dielectric_response": {"method": "Perturbation theory in r²SCAN+rVV10 by our DFT code, on a shifted 2×2×2 mesh, with the ions' part from the harmonic modes at Γ. One soft mode can dominate that part in a cell, so these are medians over every cell.", "known_error": "These weren't themselves checked against measurements. In 356 oxide cells both constants were a median 2% above those of a method in VASP, whose static constant erred by about 25% against measured oxides. That one was 1.6 to 1.8 times too high for five of nine films with much La or Zr, and only 0.4 to 0.6 of the four highest measured constants, those of Nb₂O₅, SrTa₂O₆, LaLuO₃ and a bismuth borate.", "electronic_dielectric_constant": 2.97, "static_dielectric_constant": 9.72, "mean_born_charges_e": {"Al": 2.7, "O": -1.93, "Sr": 2.48, "Zr": 4.44}}, "run_times": ["r²SCAN+rVV10 relaxation, perturbation theory with a field and Allen–Feldman sums in our DFT code, 6 runs (99 to 102 atoms): 381 to 432 s each on 16 vCPUs (AMD EPYC)."]}